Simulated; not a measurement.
{"material": "amorphous SiO₂/largely crystalline HfO₂ with an oxide layer of 75% Ga and 25% Ti", "family": "dipole layers between amorphous silica and largely crystalline hafnia", "design": {"dopant": "Ga", "codopant": "Ti", "share": 25}, "added_cations_1e14_per_cm2": {"Ga": 5.44, "Ti": 1.81}, "method": "Learned potentials made this structure. NEP89 quenched the two films, and PET-MAD relaxed them, and then, with every mass set to 25 u, melted the middle of the stack at 5000 K, held it at 3200 K for 4.5 ps, cooled it to 1400 K in 9 ps and then to 100 K, and relaxed it. r²SCAN at 500 eV (PAW, Γ point, dipole correction) then relaxed it for up to 12 steps, towards 0.12 eV/Å. Atoms tagged 0 stayed where the potentials put them, and those tagged 2 moved as one body. The undoped stacks' and crystalline oxides' values were calculated beforehand in the DFT code, with the same PAW files. A threshold shift is the vacuum step of a blank, which is the same stack with a layer of HfO₂, less this stack's.", "check_against_measurements": "This method missed its check: for six elements, differences between mean shifts were 0.32 V off, where 0.25 was allowed and predicting no change gives 0.44. That supports a large change's direction, and not its size. The other quantities are unchecked. No measured shift was compared for Ga. Measured with Ti alone, in other stacks: about +0.25 V for 1 nm of its oxide (Maeng et al., Applied Physics Letters 96, 082905, 2010).", "limits": "There is no silicon channel, gate metal or fixed charge, and the layer was put at the interface by hand. The potentials have no explicit long-range electrostatics. PET-MAD's energies favour large dipoles more than r²SCAN's do, so it probably exaggerates differences between layers. The slab's free faces can set its gap. The melt's height is fixed by an assumed volume for each oxide, which the added thickness mostly repeats.", "note": "This is one small glass. Its step scatters from glass to glass by 0.6 to 1.2 V, depending on the layer, so only the mean of many is a prediction. A state's shares are as the DFT code divides it among the atoms, and another division would give other shares.", "zero_of_the_shifts": "The blank only adds HfO₂ to HfO₂, which should shift nothing, yet its vacuum step lies 0.26 ± 0.05 V from that of the stack with no layer, for an unknown cause. So the zero of these shifts is unsure by about that much, and those from the blank were mostly more negative than the measured ones.", "threshold_shift_of_all_cells_V": {"mean": 0.077, "standard_error": 0.066, "cells": 128, "mean_from_the_stack_with_no_layer": 0.342}, "r2SCAN": {"vacuum_step_hafnia_less_silica_eV": -1.783, "slab_gap_eV": 3.283, "highest_filled_state_shares": {"Si": 0.01, "O": 0.96, "Hf": 0.04, "Ga": 0.0, "Ti": 0.0}, "lowest_empty_state_shares": {"Si": 0.0, "O": 0.21, "Hf": 0.04, "Ga": 0.01, "Ti": 0.75}, "threshold_shift_V": -0.238, "largest_force_left_eV_per_angstrom": 0.075, "dopants": {"Ga": {"effective_coordination_number": 3.91, "oxygen_bond_angstrom": 1.859, "share_of_its_oxygens_on_Si": 0.5, "share_of_its_oxygens_on_Hf": 0.5}, "Ti": {"effective_coordination_number": 4.48, "oxygen_bond_angstrom": 1.906, "share_of_its_oxygens_on_Si": 0.2, "share_of_its_oxygens_on_Hf": 0.8}}, "Si_O_Si_bridges": 41, "oxygens_on_one_Si": 14, "O_O_bonds": 0}, "structure_from_the_learned_potentials": {"cell_angstrom": [10.5, 10.5, 29.0], "elements": "Si O O Si O O Si O O O O O O O O O O O Si Si O Si O O O O Si Si O O Si O O Si Si O Si O Si Si O O O O Si Si O O O O O O O Si Si O O O Si Si Si O O Si O O O Si O O O Si O Hf Hf O Hf O O O Hf O O Hf O O O O O O Hf Hf Hf O O O O Hf O Hf Hf O O Hf Hf O O Hf O Hf Hf O Hf O Hf O Hf O O O O O Hf O O Hf O O O Hf O O O O O O O O O O O Hf O Hf O O Ga Ga Ga O O Ti O O Ga O Ga Ti O Ga O O O O O", "tags": "110110010111001001101111011001000100010100000111100100100011011010001010111222122112212221121211222211121221122221121111221122121121211221221112111111111111111111111", "positions_angstrom": [[6.281, 9.054, 11.985], [3.576, 6.636, 10.089], [6.627, 9.704, 5.635], [9.589, 3.045, 14.789], [5.472, 1.39, 14.321], [6.718, 4.893, 7.829], [4.509, 2.993, 8.542], [5.906, 2.862, 9.321], [7.6, 8.615, 7.926], [2.862, 0.289, 12.6], [2.837, 3.426, 13.755], [6.645, 9.268, 10.402], [5.556, 5.339, 5.491], [1.045, 4.351, 6.152], [3.809, 9.88, 10.161], [8.348, 3.036, 8.492], [1.243, 9.675, 5.766], [7.369, 4.632, 10.442], [3.845, 7.088, 11.639], [0.204, 8.68, 6.542], [5.294, 7.742, 11.953], [8.756, 6.547, 11.716], [5.567, 0.019, 12.293], [1.189, 9.648, 10.641], [4.457, 6.346, 7.611], [8.063, 2.538, 14.989], [2.319, 4.97, 13.286], [7.862, 9.688, 6.712], [9.864, 2.401, 6.455], [10.137, 2.869, 10.86], [4.021, 10.445, 8.651], [7.293, 3.114, 6.044], [2.915, 6.08, 5.518], [0.686, 2.215, 9.804], [3.371, 5.82, 8.674], [4.822, 3.277, 6.962], [7.117, 3.914, 9.072], [9.129, 9.545, 9.993], [1.555, 5.878, 6.408], [5.792, 1.598, 12.687], [3.652, 4.265, 9.091], [3.831, 10.454, 5.531], [1.917, 5.953, 7.989], [3.85, 1.557, 8.741], [6.113, 4.17, 6.49], [2.647, 9.71, 11.306], [7.165, 2.382, 12.434], [9.805, 5.418, 11.201], [7.421, 8.91, 13.11], [1.891, 1.73, 6.384], [5.171, 9.845, 7.67], [4.65, 2.485, 11.996], [8.015, 0.734, 7.2], [0.844, 2.901, 6.888], [10.389, 4.1, 11.864], [9.223, 9.119, 6.034], [2.683, 10.059, 7.816], [0.941, 3.118, 8.502], [0.102, 9.84, 9.462], [7.873, 8.62, 9.576], [2.395, 0.167, 6.329], [2.814, 8.279, 12.032], [9.626, 7.497, 12.695], [8.362, 2.306, 7.021], [0.111, 0.897, 9.095], [4.749, 7.971, 5.612], [0.517, 7.113, 6.15], [4.431, 6.442, 5.997], [8.17, 7.211, 10.34], [0.293, 8.938, 8.149], [9.638, 3.759, 13.282], [5.069, 9.499, 6.071], [4.819, 0.255, 19.875], [6.584, 2.312, 19.484], [3.595, 0.256, 18.222], [3.634, 9.104, 21.689], [4.752, 7.356, 21.978], [6.117, 0.353, 23.45], [9.816, 7.034, 15.797], [3.633, 5.61, 21.69], [4.749, 0.355, 21.975], [1.937, 9.759, 17.398], [2.805, 0.895, 15.271], [7.415, 9.099, 23.079], [3.634, 2.107, 21.688], [0.211, 5.444, 17.831], [8.885, 5.602, 21.69], [6.161, 2.099, 21.492], [8.559, 0.349, 23.501], [0.372, 2.06, 14.889], [8.967, 8.328, 14.344], [2.167, 9.103, 23.083], [1.259, 5.87, 19.444], [3.31, 3.857, 23.502], [2.171, 0.326, 19.656], [5.348, 1.976, 17.922], [8.559, 3.848, 23.5], [4.749, 3.858, 21.976], [8.564, 7.351, 23.507], [7.412, 2.098, 23.076], [0.906, 9.046, 19.252], [7.211, 0.21, 16.529], [7.585, 4.081, 19.542], [2.164, 2.105, 23.078], [0.92, 0.367, 15.96], [0.868, 3.856, 23.452], [8.886, 9.099, 21.689], [8.872, 0.413, 18.114], [7.532, 8.085, 15.899], [10.003, 7.351, 21.981], [9.999, 3.85, 21.976], [0.915, 9.094, 21.498], [7.414, 5.6, 23.079], [0.081, 1.44, 17.537], [6.093, 9.104, 19.43], [3.316, 7.358, 23.509], [1.159, 2.11, 19.294], [10.306, 7.336, 19.898], [5.08, 9.386, 17.665], [10.125, 0.436, 19.8], [6.163, 9.097, 21.494], [6.122, 7.351, 23.452], [3.986, 3.811, 18.108], [10.161, 3.622, 19.632], [6.118, 3.854, 23.45], [2.164, 5.606, 23.082], [2.302, 4.003, 19.326], [0.911, 2.099, 21.494], [5.006, 3.665, 19.873], [6.517, 2.021, 16.08], [6.162, 5.601, 21.494], [9.72, 9.092, 17.858], [0.912, 5.599, 21.496], [9.737, 4.106, 16.025], [7.398, 0.35, 19.442], [3.31, 0.357, 23.5], [8.884, 2.098, 21.686], [2.363, 4.268, 16.517], [0.873, 7.35, 23.457], [0.868, 0.355, 23.451], [7.426, 7.767, 18.752], [6.483, 5.875, 19.233], [5.16, 7.369, 19.913], [10.0, 0.35, 21.976], [4.661, 3.221, 16.013], [8.012, 2.439, 17.745], [2.889, 2.231, 12.174], [4.021, 0.006, 14.139], [6.092, 9.187, 16.079], [3.531, 5.84, 12.659], [10.195, 9.768, 14.926], [9.06, 4.147, 18.138], [1.428, 5.664, 14.398], [2.72, 2.017, 17.708], [7.34, 4.133, 12.154], [7.67, 5.8, 12.731], [8.691, 7.464, 17.308], [2.951, 2.894, 15.602], [2.0, 1.911, 10.676], [0.448, 5.548, 15.955], [2.215, 7.52, 19.085], [8.119, 5.658, 17.784], [1.48, 4.367, 12.014], [5.164, 5.384, 17.894], [4.795, 9.093, 14.84]]}, "structure_after_r2SCAN": {"cell_angstrom": [10.5, 10.5, 29.0], "elements": "Si O O Si O O Si O O O O O O O O O O O Si Si O Si O O O O Si Si O O Si O O Si Si O Si O Si Si O O O O Si Si O O O O O O O Si Si O O O Si Si Si O O Si O O O Si O O O Si O Hf Hf O Hf O O O Hf O O Hf O O O O O O Hf Hf Hf O O O O Hf O Hf Hf O O Hf Hf O O Hf O Hf Hf O Hf O Hf O Hf O O O O O Hf O O Hf O O O Hf O O O O O O O O O O O Hf O Hf O O Ga Ga Ga O O Ti O O Ga O Ga Ti O Ga O O O O O", "tags": "110110010111001001101111011001000100010100000111100100100011011010001010111222122112212221121211222211121221122221121111221122121121211221221112111111111111111111111", "positions_angstrom": [[6.192, 9.1, 11.878], [3.533, 6.666, 10.062], [6.627, 9.704, 5.635], [9.491, 3.06, 14.606], [5.344, 1.437, 14.149], [6.718, 4.893, 7.829], [4.509, 2.993, 8.542], [5.91, 2.86, 9.31], [7.6, 8.615, 7.926], [2.783, 0.327, 12.512], [2.733, 3.444, 13.577], [6.567, 9.303, 10.305], [5.556, 5.339, 5.491], [1.045, 4.351, 6.152], [3.762, 9.854, 10.139], [8.348, 3.036, 8.492], [1.243, 9.675, 5.766], [7.369, 4.626, 10.445], [3.794, 7.12, 11.602], [0.204, 8.68, 6.542], [5.243, 7.768, 11.885], [8.693, 6.565, 11.622], [5.479, 0.062, 12.147], [1.116, 9.652, 10.629], [4.457, 6.346, 7.611], [8.0, 2.475, 14.806], [2.228, 4.991, 13.122], [7.862, 9.688, 6.712], [9.864, 2.401, 6.455], [10.05, 2.87, 10.765], [4.021, 10.445, 8.651], [7.293, 3.114, 6.044], [2.915, 6.08, 5.518], [0.604, 2.183, 9.745], [3.371, 5.82, 8.674], [4.822, 3.277, 6.962], [7.117, 3.914, 9.072], [9.082, 9.515, 10.0], [1.555, 5.878, 6.408], [5.707, 1.636, 12.519], [3.652, 4.265, 9.091], [3.831, 10.454, 5.531], [1.917, 5.953, 7.989], [3.85, 1.557, 8.741], [6.113, 4.17, 6.49], [2.582, 9.717, 11.257], [7.101, 2.381, 12.322], [9.756, 5.468, 11.072], [7.347, 8.99, 12.98], [1.891, 1.73, 6.384], [5.171, 9.845, 7.67], [4.576, 2.527, 11.824], [8.015, 0.734, 7.2], [0.844, 2.901, 6.888], [10.332, 4.137, 11.698], [9.223, 9.119, 6.034], [2.683, 10.059, 7.816], [0.941, 3.118, 8.502], [0.039, 9.833, 9.448], [7.816, 8.629, 9.552], [2.395, 0.167, 6.329], [2.755, 8.298, 12.008], [9.578, 7.565, 12.533], [8.362, 2.306, 7.021], [0.017, 0.878, 9.033], [4.749, 7.971, 5.612], [0.517, 7.113, 6.15], [4.431, 6.442, 5.997], [8.042, 7.203, 10.279], [0.293, 8.938, 8.149], [9.504, 3.786, 13.094], [5.069, 9.499, 6.071], [4.586, 0.278, 19.603], [6.381, 2.338, 19.232], [3.398, 0.301, 17.931], [3.394, 9.136, 21.419], [4.511, 7.387, 21.708], [5.876, 0.384, 23.18], [9.714, 7.077, 15.612], [3.392, 5.641, 21.42], [4.509, 0.386, 21.705], [1.74, 9.769, 17.168], [2.733, 0.884, 15.185], [7.175, 9.13, 22.809], [3.394, 2.138, 21.418], [0.001, 5.473, 17.621], [8.644, 5.633, 21.42], [5.92, 2.13, 21.222], [8.319, 0.38, 23.231], [0.341, 2.157, 14.697], [8.87, 8.364, 14.168], [1.926, 9.134, 22.813], [1.064, 5.909, 19.209], [3.07, 3.888, 23.232], [1.963, 0.369, 19.385], [5.162, 1.988, 17.67], [8.319, 3.879, 23.23], [4.509, 3.889, 21.706], [8.324, 7.382, 23.237], [7.171, 2.129, 22.806], [0.706, 9.076, 18.997], [7.034, 0.233, 16.299], [7.374, 4.122, 19.286], [1.923, 2.136, 22.808], [0.781, 0.408, 15.75], [0.627, 3.887, 23.182], [8.646, 9.13, 21.419], [8.675, 0.439, 17.868], [7.398, 8.092, 15.684], [9.763, 7.382, 21.711], [9.759, 3.881, 21.706], [0.674, 9.125, 21.229], [7.174, 5.631, 22.809], [-0.109, 1.464, 17.293], [5.865, 9.139, 19.162], [3.075, 7.389, 23.239], [0.962, 2.141, 19.043], [10.089, 7.373, 19.627], [4.878, 9.424, 17.385], [9.909, 0.47, 19.547], [5.922, 9.128, 21.225], [5.882, 7.382, 23.182], [3.794, 3.868, 17.864], [9.946, 3.648, 19.388], [5.877, 3.885, 23.18], [1.923, 5.637, 22.812], [2.103, 4.058, 19.083], [0.67, 2.13, 21.224], [4.801, 3.696, 19.613], [6.381, 2.051, 15.868], [5.921, 5.632, 21.224], [9.524, 9.125, 17.615], [0.672, 5.63, 21.226], [9.571, 4.148, 15.814], [7.18, 0.373, 19.177], [3.07, 0.388, 23.23], [8.643, 2.129, 21.416], [2.185, 4.342, 16.296], [0.632, 7.381, 23.187], [0.628, 0.386, 23.181], [7.217, 7.818, 18.504], [6.275, 5.921, 18.975], [4.94, 7.399, 19.64], [9.76, 0.381, 21.707], [4.468, 3.25, 15.801], [7.821, 2.47, 17.524], [2.833, 2.254, 12.037], [3.926, 0.041, 14.004], [5.957, 9.18, 15.845], [3.48, 5.858, 12.597], [10.037, 9.859, 14.72], [8.854, 4.192, 17.911], [1.266, 5.664, 14.185], [2.511, 2.08, 17.485], [7.416, 4.128, 12.158], [7.663, 5.836, 12.698], [8.53, 7.491, 17.093], [2.759, 2.925, 15.417], [1.9, 1.844, 10.611], [0.315, 5.574, 15.759], [2.014, 7.554, 18.842], [7.92, 5.71, 17.543], [1.421, 4.4, 11.825], [4.987, 5.416, 17.625], [4.703, 9.083, 14.578]]}, "run_times": ["melt and quench of 2 cells with the learned potential PET-MAD, 64 runs (165 atoms): 2,139 to 5,651 s each on 4 vCPUs (AMD EPYC, Intel Xeon).", "r²SCAN relaxation, 128 runs (165 atoms): 107 to 778 s each on 16 vCPUs (AMD EPYC, Intel Xeon).", "HSE06 single point, 4 runs (165 atoms): 545 to 797 s each on 16 vCPUs (AMD EPYC)."]}